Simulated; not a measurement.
{"series": "Reduction of Mo(IV) with 1 × chloride, at a net charge of q, to Mo(III), with a proton for each electron", "what_changes": "the net charge q, by protons", "about": "These values are gathered from the members' own records, and the series may have further members that aren't given here. A pair of members is compared in the methods that have both. The methods disagree on it if two put it in opposite orders, each by more than any stated margin, and it's otherwise too close to tell if one is within that margin. Signs are counted likewise. A percentage is null where the mean size is within the margin. Agreement between methods doesn't show that they're right.", "quantities": [{"quantity": "standard potential against the hydrogen electrode, in V, with 12 outer waters", "methods_and_checks": ["Single points in def2-TZVPD and SMD water, with any CCSD(T) in a local approximation (DLPNO) and near its basis limit, on B3LYP-D4's structures and vibrations of the lowest forms that a learned potential proposed, at 25 °C. Any CCSD(T) has ωB97M-V's outer waters. All methods share their arrangements, which scatter by about 6 kJ/mol a solute, so small differences between members may be chance. Against 76 potentials that were measured, or follow from measured constants, ωB97M-V's values with 12 outer waters were 0.20 V off on average (34% of their mean size), with a mean error of +0.12. The other methods' average misses were: PBE0-D3(BJ) 0.19, r²SCAN-D4 0.31, CCSD(T) 0.08 (on 12). Between like-charged cases that differ only in the ion or the ligand, the 104 changes were off by 35% of their measured mean size, and 96% of the 83 of 0.2 V or more had the right sign. Within one oxidation state, the 46 changes were off by 14% of their measured mean size, and 100% of the 35 of 0.2 V or more had the right sign. The check of ωB97M-V, whose marks were 0.3 V, 50% and 85%, was passed."], "members": [{"member": "q = 0", "note": "[MoCl(OH)₃(H₂O)₂] + H⁺ + e⁻ ⇌ [MoCl(OH)₂(H₂O)₃].", "ωB97M-V": 0.01, "PBE0-D3(BJ)": -0.04, "r²SCAN-D4": -0.33}, {"member": "q = −1", "note": "[MoCl(OH)₄(H₂O)]⁻ + H⁺ + e⁻ ⇌ [MoCl(OH)₃(H₂O)₂]⁻. Its record lists a doubt.", "ωB97M-V": -0.1, "PBE0-D3(BJ)": -0.11, "r²SCAN-D4": -0.42}], "agreement": {"margin": 0.05, "all methods": {"on_each_member's_sign": {"agree": 1, "disagree": 0, "too_close_to_tell": 1}, "on_each_pair's_order": {"agree": 1, "disagree": 0}}, "PBE0-D3(BJ) against ωB97M-V": {"on_each_member's_sign": {"agree": 1, "disagree": 0, "too_close_to_tell": 1}, "on_each_pair's_order": {"agree": 1, "disagree": 0}, "mean_difference": -0.03, "mean_absolute_difference_as_percent_of_the_mean_size": 54.5, "mean_absolute_difference_in_changes_between_members_as_percent_of_their_mean_size": 36.4}, "r²SCAN-D4 against ωB97M-V": {"on_each_member's_sign": {"agree": 1, "disagree": 0, "too_close_to_tell": 1}, "on_each_pair's_order": {"agree": 1, "disagree": 0}, "mean_difference": -0.33, "mean_absolute_difference_as_percent_of_the_mean_size": 600.0, "mean_absolute_difference_in_changes_between_members_as_percent_of_their_mean_size": 18.2}}}, {"quantity": "standard potential against the hydrogen electrode, in V, with no outer waters", "methods_and_checks": ["Single points in def2-TZVPD and SMD water, with any CCSD(T) in a local approximation (DLPNO) and near its basis limit, on B3LYP-D4's structures and vibrations of the lowest forms that a learned potential proposed, at 25 °C. Each species' form was chosen by ωB97M-V, allowing for outer waters, and so needn't be its lowest without them, or in another method. Against 76 potentials that were measured, or follow from measured constants, ωB97M-V's values with no outer waters were 0.47 V off on average (83% of their mean size), with a mean error of +0.43. The other methods' average misses were: PBE0-D3(BJ) 0.36, r²SCAN-D4 0.27, LC-ωPBE-D3(BJ) 0.44, CCSD(T) 0.29 (on 12). Between like-charged cases that differ only in the ion or the ligand, the 104 changes were off by 29% of their measured mean size, and 99% of the 83 of 0.2 V or more had the right sign. Within one oxidation state, the 46 changes were off by 18% of their measured mean size, and 100% of the 35 of 0.2 V or more had the right sign. The check of ωB97M-V, whose marks were 0.3 V, 50% and 85%, was missed."], "members": [{"member": "q = 0", "note": "[MoCl(OH)₃(H₂O)₂] + H⁺ + e⁻ ⇌ [MoCl(OH)₂(H₂O)₃].", "ωB97M-V": -0.26, "PBE0-D3(BJ)": -0.38, "r²SCAN-D4": -0.66, "LC-ωPBE-D3(BJ)": -0.22}, {"member": "q = −1", "note": "[MoCl(OH)₄(H₂O)]⁻ + H⁺ + e⁻ ⇌ [MoCl(OH)₃(H₂O)₂]⁻. Its record lists a doubt.", "ωB97M-V": -0.43, "PBE0-D3(BJ)": -0.55, "r²SCAN-D4": -0.82, "LC-ωPBE-D3(BJ)": -0.4}], "agreement": {"margin": 0.05, "all methods": {"on_each_member's_sign": {"agree": 2, "disagree": 0}, "on_each_pair's_order": {"agree": 1, "disagree": 0}}, "PBE0-D3(BJ) against ωB97M-V": {"on_each_member's_sign": {"agree": 2, "disagree": 0}, "on_each_pair's_order": {"agree": 1, "disagree": 0}, "mean_difference": -0.12, "mean_absolute_difference_as_percent_of_the_mean_size": 34.8, "mean_absolute_difference_in_changes_between_members_as_percent_of_their_mean_size": 0.0}, "r²SCAN-D4 against ωB97M-V": {"on_each_member's_sign": {"agree": 2, "disagree": 0}, "on_each_pair's_order": {"agree": 1, "disagree": 0}, "mean_difference": -0.395, "mean_absolute_difference_as_percent_of_the_mean_size": 114.5, "mean_absolute_difference_in_changes_between_members_as_percent_of_their_mean_size": 5.9}, "LC-ωPBE-D3(BJ) against ωB97M-V": {"on_each_member's_sign": {"agree": 2, "disagree": 0}, "on_each_pair's_order": {"agree": 1, "disagree": 0}, "mean_difference": 0.035, "mean_absolute_difference_as_percent_of_the_mean_size": 10.1, "mean_absolute_difference_in_changes_between_members_as_percent_of_their_mean_size": 5.9}}}]}